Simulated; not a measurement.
{"formula": "ZrTi3Rh2", "space_group": "P4mm", "property": "optical response and colour of a metal", "method": {"name": "r²SCAN", "program": "dft", "known_error": "In our tests on 21 metals, its reflectance near 633 nm missed the measured one by 4 percentage points in the median, but by 19 to 28 in copper, TiN and AuAl₂, and in an earlier test by 38 in VN."}, "notes": ["The spectrum is that of independent particles, without local fields or spin–orbit coupling. The free electrons' damping isn't calculated, but taken as 0.1 eV. The transitions between bands are smeared by 0.1 eV, and their lifetimes, which would smooth peaks and dips, are left out.", "A reflectance is a flat surface's at normal incidence, and the colour is that of its mirror reflection in daylight. They and ε are means over polarisations. The film is free-standing and has that mean ε, and the sunlight is AM1.5G. The sphere is far smaller than the wavelength, and a value for a range is a mean over photon energy.", "The lowest plasmon is taken as the first energy at which ε₁ rises through zero with an ε₂ under 2, or under 5 if that zero is sharp. The strongest peak of energy loss can lie far higher. Over 8 eV ε₁ often grazes zero, so the plasmon can be many eV wide, and another zero could have counted. Its energy hasn't been tested against measurement."], "structure": {"cell": {"a": 3.097, "c": 10.151}, "sites": [["Zr", "1a", 0, 0, 0], ["Ti", "1a", 0, 0, 0.3289], ["Ti", "1b", 0.5, 0.5, 0.4984], ["Ti", "1b", 0.5, 0.5, 0.8061], ["Rh", "1a", 0, 0, 0.6521], ["Rh", "1b", 0.5, 0.5, 0.1811]], "relaxed_in": "r²SCAN", "starting_structure": "a calculated one from the Open Quantum Materials Database"}, "values": {"unscreened_plasma_energy_of_free_electrons_eV": 3.55, "least_unscreened_plasma_energy_over_polarisations_eV": 2.61, "polarisation_of_plasmon_and_onset": "across c", "lowest_plasmon_eV": 9.73, "interband_onset_eV": null, "reflectance_percent": {"450 nm": 56, "550 nm": 63, "633 nm": 60, "650 nm": 60}, "permittivity_at_633_nm": {"ε1": 2.7, "ε2": 33}, "interband_ε2": {"0.5 eV": 63, "0.75 eV": 63, "1 eV": 42, "1.25 eV": 36, "1.5 eV": 32, "2 eV": 33, "3 eV": 15, "5 eV": 9.8}, "colour_CIELAB": {"L*": 83, "a*": -3, "b*": 5, "C*": 6}, "sunlight_absorbed_by_an_opaque_piece_percent": 39, "daylight_through_a_10_nm_film_percent": 14, "width_of_hyperbolic_range_eV": 0.0, "absorption_of_a_small_sphere_in_water_um2_per_um3": {"400 to 700 nm": 12, "700 to 1350 nm": 3.9}, "mean_interband_ε2_from_800_to_2500_nm": 47}, "ground_state": {"method": "r²SCAN", "program": "dft", "energy_above_hull_meV_per_atom": 49, "magnetic_order": "none"}, "notes_on_the_results": {"notes": ["The free electrons' plasma energy is 3.55 eV (3.9 across c and 2.6 along c). The plasmon is given for light polarised across c, where the crystal conducts best. That polarisation's ε₁ first rises through zero at 0.53 eV, but with an ε₂ of 78 that is too damped to count as a plasmon. The lowest zero that is sharp, or has little loss, is the plasmon at 9.73 eV.", "Up to 8 eV, the mean ε₂ of the transitions between bands has a local peak of 20 at 3.8 eV. For light polarised across c, the ε₂ of the transitions between bands is already over 1 at 0.3 eV, the lowest energy that is looked at, so no onset is given. A clear window, in which it stays under 1 just above the plasmon, is looked for only where the plasmon lies under 5 eV.", "The absorption of a small sphere of it in water has no strong, clear peak between 0.5 and 5 eV, but rises to 46 μm² per μm³ by 5 eV. The sphere's plasmon needs ε₁ near −3.5 and a small ε₂.", "From 0.65 eV to 1.15 eV, ε₁ is negative for one polarisation and positive for another, and that is the widest of several such stretches. But to count as hyperbolic it has to be larger in size than ε₂ in both, and no such range is 0.05 eV wide. Within that stretch it comes nearest at 0.84 eV, where ε is −13 + 58i across c and 14 + 50i along c."]}, "run_times": {"this_property": ["r²SCAN single point with independent-particle optics (6 atoms, 588 k-points, 147-point k-mesh for the optics, 102 bands, k·p interpolation between the k-points): 1.8 min on 4 vCPUs (Intel Xeon)."]}}